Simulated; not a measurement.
{"formula": "Sr2Ir3Al9", "space_group": "Cmcm", "property": "relaxed structure and formation energy", "method": {"name": "r²SCAN", "program": "dft", "known_error": "On alloys and other crystals with few anions or none in our tests, it missed measured formation enthalpies by 0.05 eV per atom and volumes by 1.5% on average. Its competing phases and elements may have used any of our builds. Put on one zero, their energies agreed within 0.13 meV per atom in nine of ten, but about one magnetic run in fifty ended in another state."}, "notes": ["A learned potential took the relaxation's first steps, and DFT finished it. No distortion of lower symmetry was looked for, except any that an order of spins or orbitals brings, so the crystal may be unstable against one.", "The values with spin–orbit coupling rest on a further run, with no atom moved. All the others leave it out.", "The hull is built from a list of measured and predicted phases of these elements, in the same method. Most of those were relaxed by a learned potential and then loosely by DFT, which in a few left the potential's cell as it was.", "In our tests the cohesive energies of 22 transition metals missed by 0.4 eV per atom on average, and a compound carries its elements' errors in proportion.", "The states at the Fermi level are averaged over about 0.1 eV.", "A label such as Ir1 counts that element's sites, in the structure's order.", "The formation energy is relative to fcc Sr (ferromagnetic in r²SCAN, unlike the real metal; the moments lower that metal by about 8 meV per Sr atom), fcc Ir and fcc Al.", "Our list of phases has no other structure of this formula, so none was compared."], "values": {"formation_energy_eV_per_atom": -0.738, "energy_above_hull_meV_per_atom": 0, "cohesive_energy_eV_per_atom": 4.83, "band_gap_eV": 0.0, "states_at_fermi_level_per_eV_per_atom": 0.28, "unenhanced_sommerfeld_coefficient_mJ_per_K2_per_mol_of_atoms": 0.67, "density_g_per_cm3": 6.67, "volume_Å3_per_atom": 17.7, "magnetic_order": "none", "formation_energy_with_spin_orbit_eV_per_atom": -0.732, "band_gap_with_spin_orbit_eV": 0.0, "states_at_fermi_level_with_spin_orbit_per_eV_per_atom": 0.28, "dimensions_of_bonding": 3, "is_polar": false, "nearest_neighbours_Å": {"Ir–Al": 2.56, "Sr–Al": 3.12}, "neighbours": {"Sr": "11 Al at 3.12 to 3.36 Å and 4 Ir (2 at 3.45 and 2 at 3.48 Å)", "Ir1": "8 Al (2 at 2.57, 2 at 2.62 and 4 at 2.65 Å) and 4 Sr at 3.45 Å [icosahedron]", "Ir2": "8 Al at 2.56 to 2.71 Å", "Al1": "2 Ir at 2.62 Å, 8 Al (2 at 2.72, 4 at 2.85 and 2 at 2.90 Å) and 2 Sr at 3.12 Å [distorted icosahedron]", "Al2": "3 Ir (2 at 2.56 and 1 at 2.57 Å), 6 Al at 2.62 to 2.92 Å and 2 Sr at 3.36 Å", "Al3": "2 Ir at 2.61 Å, 6 Al at 2.72 to 2.94 Å and 2 Sr at 3.13 and 3.20 Å", "Al4": "3 Ir (1 at 2.57, 1 at 2.65 and 1 at 2.71 Å), 5 Al at 2.68 to 2.86 Å and 3 Sr (1 at 3.13, 1 at 3.16 and 1 at 3.19 Å)"}, "lowest_mixture_of_other_formulas": [{"formula": "SrIrAl4", "space_group": "Pmma", "share_of_atoms": 0.643, "formation_energy_eV_per_atom": -0.621, "structure_is_by_analogy": true}, {"formula": "IrAl2", "space_group": "Cmcm", "share_of_atoms": 0.214, "formation_energy_eV_per_atom": -0.881, "structure_is_by_analogy": true}, {"formula": "SrIrAl2", "space_group": "Cmcm", "share_of_atoms": 0.143, "formation_energy_eV_per_atom": -0.721, "structure_is_by_analogy": true}], "energy_above_that_mixture_meV_per_atom": -47}, "structure": {"cell": {"a": 13.148, "b": 7.753, "c": 9.725}, "sites": [["Sr", "8g", 0.1524, 0.1806, 0.25], ["Ir", "4a", 0, 0, 0], ["Ir", "8e", 0.3325, 0, 0], ["Al", "4c", 0, 0.8729, 0.25], ["Al", "8f", 0, 0.3309, -0.0005], ["Al", "8g", 0.1119, 0.5779, 0.25], ["Al", "16h", 0.1701, 0.1621, 0.5703]], "relaxed_in": "r²SCAN", "before_relaxation": {"source": "a guess, made by putting other elements into another crystal's structure, and relaxing or resizing it with learned potentials", "space_group": "Cmcm", "cell": {"a": 13.132, "b": 7.727, "c": 9.759}, "sites": [["Sr", "8g", 0.1576, 0.1697, 0.25], ["Ir", "4a", 0, 0, 0], ["Ir", "8e", 0.3295, 0, 0], ["Al", "4c", 0, 0.8651, 0.25], ["Al", "8f", 0, 0.3336, 0.027], ["Al", "8g", 0.1052, 0.5628, 0.25], ["Al", "16h", 0.1674, 0.1681, 0.57]]}}, "notes_on_the_results": {"notes": ["No lower state came from starting with parallel or opposed spins."]}, "run_times": {"relaxation_and_ground_state": ["The learned potential PET-MAD, first guess at the structure, which DFT may not use (28 atoms): 10 s on 4 vCPUs (AMD EPYC).", "r²SCAN single point (28 atoms, 3×3×3 k-mesh, spin-polarised): 32 s on 4 vCPUs (AMD EPYC).", "r²SCAN single point, 11 runs: from 7 s (28 atoms, 72 k-points, light settings) to 27 s (28 atoms, 72 k-points, spin-polarised, light settings) on 16 vCPUs, summing to 3.1 min.", "r²SCAN relaxation (28 atoms, 96 k-points, 6 steps): 21 s on 16 vCPUs (AMD EPYC).", "r²SCAN single point with band energies (28 atoms, 96 k-points, bands at 106 k-points): 30 s on 16 vCPUs (AMD EPYC).", "r²SCAN single point with density of states (28 atoms, 48 k-points, 384-point k-mesh for the density of states): 20 s on 16 vCPUs (AMD EPYC).", "r²SCAN+SOC single point with density of states (28 atoms, 48 k-points, 384-point k-mesh for the density of states): 66 s on 16 vCPUs (AMD EPYC).", "Together these used 88 vCPU-minutes."]}}